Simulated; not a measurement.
{"formula": "Nb5Ru6Sb", "space_group": "Immm", "property": "orbital make-up of the electronic states", "method": {"name": "r²SCAN, with Löwdin's projections of the states", "program": "our DFT code", "known_error": "In our tests on 61 crystals, our DFT code and VASP agreed within 0.05 eV on a centre and 1 point on a share nine times in ten, but another choice of orbitals often changes a share by 10 to 60% of itself, and typically moves a centre by 0.1 eV, or by 0.3 for an early metal's d and 0.7 for a metal's p."}, "notes": ["Our DFT code projects the states on free atoms' orbitals, made orthogonal by Löwdin's method, and our own script averages over energy, so counts and shares are approximate.", "A shell's centre is the mean energy of the middle 80% of its filled states, over all its element's atoms, and its marks are the means around their 10% and 90% points. Its count includes its share of the bonds, so a formally empty shell has one too.", "Energies are from the Fermi level, and states are counted down to −12 eV, or −17 for Nb 4d, Sb 5s and Sb 5p. A shell may have gaps between its marks, so its centre is a mean and needn't be a level. Weight in a distant band can pull a mark far out, and the centre too.", "Densities of states are of both spins, and are converged to about 5%, except beside narrow peaks and in dips. Those at the Fermi level are averaged over about 0.1 eV, so beside a steep edge they take in its tail.", "The rest of the states lies in shells that aren't named, such as most elements' outer s, or in no orbital, as between the atoms. Most metals' empty p shells aren't projected on, so their neighbours' counts and shares take in part of that weight.", "These states are calculated without spin–orbit coupling, which would split Sb 5p."], "values": {"filled_shells": {"Nb 4d": {"electrons_per_atom": 4.0, "centre_eV": -2.74, "lower_mark_eV": -4.8, "upper_mark_eV": -0.5}, "Ru 4d": {"electrons_per_atom": 7.3, "centre_eV": -2.74, "lower_mark_eV": -4.7, "upper_mark_eV": -0.9}, "Sb 5s": {"electrons_per_atom": 1.4, "centre_eV": -11.13, "lower_mark_eV": -11.7, "upper_mark_eV": -4.8}, "Sb 5p": {"electrons_per_atom": 3.2, "centre_eV": -5.14, "lower_mark_eV": -6.5, "upper_mark_eV": -1.5}}, "states_at_the_fermi_level_per_eV_per_atom": 0.68, "mean_states_per_eV_per_atom_in_ranges_from_the_fermi_level": {"−1.5 to 0 eV": 0.88, "−0.3 to 0 eV": 0.83, "0 to 0.3 eV": 0.52, "0 to 1.5 eV": 0.76}, "shares_at_the_fermi_level_percent": {"Nb 4d": 43, "Ru 4d": 42, "Sb 5p": 3, "Sb 5s": 1, "the rest": 11}, "states_at_the_fermi_level_per_eV_per_atom_of_its_element": {"Nb 4d": 0.69, "Ru 4d": 0.57, "Sb 5s": 0.055, "Sb 5p": 0.27}}, "structure": {"cell": {"a": 4.321, "b": 6.898, "c": 12.767}, "sites": [["Nb", "2a", 0, 0, 0], ["Nb", "4i", 0, 0, 0.3202], ["Nb", "4j", 0.5, 0, 0.1446], ["Ru", "4h", 0, 0.2232, 0.5], ["Ru", "8l", 0, 0.2662, 0.1698], ["Sb", "2d", 0.5, 0, 0.5]], "relaxed_in": "r²SCAN", "starting_structure": "a calculated one from the Alexandria database"}, "ground_state": {"method": "r²SCAN", "program": "our DFT code", "energy_above_hull_meV_per_atom": 75, "magnetic_order": "none"}, "notes_on_the_results": {"notes": ["Within 1.5 eV of the Fermi level the density of states, per eV and atom and averaged over about 0.1 eV, is highest (1.40) at +1.20 eV. Within 1.5 eV of the Fermi level it is lowest (0.38) at +0.40 eV."]}, "run_times": {"this_property": ["Our DFT code, r²SCAN single point with density of states (12 atoms, 9×9×9 k-mesh, 16×16×16 k-mesh for the density of states): 47 s on 16 vCPUs (AMD EPYC)."]}}